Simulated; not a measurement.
{"formula": "CoZrF6", "space_group": "R-3", "property": "orbital make-up of the electronic states", "method": {"name": "r²SCAN+U (U = 2.3 eV on Co), with Löwdin's projections of the states", "program": "our DFT code", "known_error": "In our tests on eleven compounds of Cr to Ni, VASP's U, which acts on other orbitals than our DFT code's, gave the d states 1 to 9 points more of the valence edge, in one made the lowest empty state another band's, and moved the d states' centre up by up to 0.4 eV and the anion's p down by up to 0.6 in the five where those were compared, while another choice of orbitals often changes a share by 10 to 60% of itself."}, "notes": ["Our DFT code projects the states on free atoms' orbitals, made orthogonal by Löwdin's method, and our own script averages over energy, so counts and shares are approximate.", "A shell's centre is the mean energy of the middle 80% of its filled states, over all its element's atoms, and its marks are the means around their 10% and 90% points. Its count includes its share of the bonds, so a formally empty shell has one too.", "What a shell has below the lowest energy that is counted, as in the 2s bands of N, O and F, is left out, so its count can be short.", "Energies are from the valence-band top, and states are counted down to −12 eV. A shell may have gaps between its marks, so its centre is a mean and needn't be a level. Weight in a distant band can pull a mark far out, and the centre too.", "The U lowers the filled states of the shell that it acts on and raises the empty ones, so these figures depend on its size.", "The shares of the highest filled and the lowest empty state are means over any states that are degenerate with them. Those within 0.3 eV can differ, since a flatter band nearby can outweigh that state.", "The rest of the states lies in shells that aren't named, such as most elements' outer s, or in no orbital, as between the atoms. Most metals' empty p shells aren't projected on, so their neighbours' counts and shares take in part of that weight.", "The remaining notes are on the crystal's structure and ground state.", "In our tests on five chlorides and bromides, the gap in r²SCAN with a U was up to 1.5 eV too narrow. We have tested no fluoride, whose gap may be several eV too narrow.", "r²SCAN+U can choose the wrong magnetic order, or give one to a crystal that really has none."], "caution": "The crystal's structure or ground state is in some doubt; see the notes after the results.", "structure": {"cell": {"a": 5.483, "c": 13.909}, "sites": [["Co", "3a", 0, 0, 0], ["Zr", "3b", 0, 0, 0.5], ["F", "18f", -0.0773, 0.2589, 0.9169]], "relaxed_in": "r²SCAN+U (U = 2.3 eV on Co)", "starting_structure": "a calculated one from the Open Quantum Materials Database"}, "values": {"filled_shells": {"Co 3d": {"electrons_per_atom": 7.1, "centre_eV": -2.0, "lower_mark_eV": -5.3, "upper_mark_eV": 0.0}, "Zr 4d": {"electrons_per_atom": 1.5, "centre_eV": -4.89, "lower_mark_eV": -6.2, "upper_mark_eV": -3.4}, "F 2p": {"electrons_per_atom": 5.6, "centre_eV": -3.93, "lower_mark_eV": -5.6, "upper_mark_eV": -2.7}}, "shares_within_0.3_eV_of_the_valence_band_top_percent": {"Co 3d": 89, "F 2p": 10, "Zr 4d": 1}, "shares_within_0.3_eV_of_the_conduction_band_bottom_percent": {"Co 3d": 91, "Zr 4d": 6, "F 2p": 2, "the rest": 1}, "shares_of_the_highest_filled_state_percent": {"Co 3d": 88, "F 2p": 12}, "shares_of_the_lowest_empty_state_percent": {"Co 3d": 89, "Zr 4d": 9, "F 2p": 2, "the rest": 1}}, "ground_state": {"method": "r²SCAN+U", "program": "our DFT code", "energy_above_hull_meV_per_atom": 21, "magnetic_order": "antiferromagnetic"}, "notes_on_the_results": {"notes": ["The remaining notes are on the crystal's structure and ground state.", "The crystal's relaxation moved far from the starting structure.", "The electrons with a U may settle in several states, and this is the lowest that a search found in this cell."]}, "run_times": {"this_property": ["Our DFT code, r²SCAN+U single point with density of states (16 atoms, 108 k-points, 1,008-point k-mesh for the density of states, spin-polarised): 56 s on 16 vCPUs (AMD EPYC)."]}}